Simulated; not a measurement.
{"formula": "LiBaB3S6", "space_group": "Cc", "property": "relaxed structure and formation energy", "method": {"name": "r²SCAN", "program": "dft", "known_error": "On compounds other than oxides and halides in our tests, it missed measured formation enthalpies by 0.06 eV per atom and volumes by 1.6% on average. Its competing phases and elements may have used any of our builds. Put on one zero, their energies agreed within 0.13 meV per atom in nine of ten, but about one magnetic run in fifty ended in another state."}, "notes": ["A learned potential took the relaxation's first steps, and DFT finished it. No distortion of lower symmetry was looked for, except any that an order of spins or orbitals brings, so the crystal may be unstable against one.", "The hull is built from a list of measured and predicted phases of these elements, in the same method. Most of those were relaxed by a learned potential and then loosely by DFT, which in a few left the potential's cell as it was.", "A label such as B1 counts that element's sites, in the structure's order.", "Our list of phases has no other structure of this formula, so none was compared.", "The gap in r²SCAN is typically 20 to 30% too narrow, by our tests."], "structure": {"cell": {"a": 15.182, "b": 8.879, "c": 8.284, "beta": 117.45}, "sites": [["Li", "4a", 0, 0.1007, 0], ["Ba", "4a", 0.1577, 0.379, 0.4544], ["B", "4a", 0.1973, 0.042, 0.8814], ["B", "4a", 0.3281, 0.315, 0.9048], ["B", "4a", 0.417, 0.0003, 0.98], ["S", "4a", 0.0209, 0.3819, 0.0247], ["S", "4a", 0.0822, 0.0375, 0.3443], ["S", "4a", 0.2061, 0.2466, 0.8654], ["S", "4a", 0.2982, 0.0888, 0.4245], ["S", "4a", 0.3279, 0.4921, 0.3475], ["S", "4a", 0.4404, 0.202, 0.9879]], "relaxed_in": "r²SCAN", "before_relaxation": {"source": "a measured one from the Crystallography Open Database", "space_group": "Cc", "cell": {"a": 15.116, "b": 8.824, "c": 8.179, "beta": 117.46}, "sites": [["Li", "4a", 0, 0.1029, 0], ["Ba", "4a", 0.1592, 0.3772, 0.4572], ["B", "4a", 0.1989, 0.0422, 0.8861], ["B", "4a", 0.3294, 0.3186, 0.9115], ["B", "4a", 0.4179, 0.0009, 0.9814], ["S", "4a", 0.0223, 0.3839, 0.0248], ["S", "4a", 0.0839, 0.0374, 0.3493], ["S", "4a", 0.2077, 0.2483, 0.8732], ["S", "4a", 0.2998, 0.0875, 0.4274], ["S", "4a", 0.3287, 0.4892, 0.35], ["S", "4a", 0.4426, 0.2044, 0.9942]]}}, "values": {"formation_energy_eV_per_atom": -1.069, "energy_above_hull_meV_per_atom": 0, "cohesive_energy_eV_per_atom": 4.7, "band_gap_eV": 3.14, "gap_is_direct": false, "least_direct_gap_eV": 3.25, "density_g_per_cm3": 2.47, "volume_Å3_per_atom": 22.52, "magnetic_order": "none", "dimensions_of_bonding": 3, "is_polar": true, "nearest_neighbours_Å": {"B–S": 1.78, "Li–S": 2.46, "Ba–S": 3.19}, "neighbours": {"Li": "4 S at 2.46 to 2.59 Å [LiS₄ tetrahedron, angles 98 to 117°]", "Ba": "9 S at 3.19 to 3.55 Å", "B1, B2 and B3": "3 S at 1.78 to 1.83 Å", "S1 and S5": "1 B at 1.78 to 1.79 Å, 1 Li at 2.46 to 2.51 Å and 2 Ba at 3.19 to 3.29 Å", "S2": "1 B at 1.78 Å, 2 Li at 2.49 and 2.59 Å and 1 Ba at 3.22 Å", "S3": "2 B at 1.83 Å (115° apart) and 2 Ba at 3.35 and 3.55 Å", "S4 and S6": "2 B at 1.82 Å (113 to 115° apart) and 1 Ba at 3.43 to 3.51 Å"}, "shortest_distances_of_other_pairs_Å": {"Ba–B": 3.47}, "lowest_mixture_of_other_formulas": [{"formula": "BaB2S4", "space_group": "Cc", "share_of_atoms": 0.53, "formation_energy_eV_per_atom": -1.154, "structure_is_from": "the Materials Project"}, {"formula": "Li5B7S13", "space_group": "Cc", "share_of_atoms": 0.379, "formation_energy_eV_per_atom": -0.849, "structure_is_from": "the Materials Project"}, {"formula": "LiBaBS3", "space_group": "P2_1/c", "share_of_atoms": 0.091, "formation_energy_eV_per_atom": -1.496, "structure_is_from": "the Materials Project"}], "energy_above_that_mixture_meV_per_atom": 0}, "measured": ["Measured at an unlisted temperature: a = 15.116 Å, b = 8.824 Å, c = 8.179 Å and β = 117.46° (Hiltmann and Krebs, Zeitschrift für anorganische und allgemeine Chemie, 1995; COD 1510870). The relaxed volume is 2.4% larger. In the measured cell, the relaxed fractional coordinates put every atom within 0.04 Å of its measured place.", "Measured: volume 22.00 Å³/atom (diffraction)."], "notes_on_the_results": {"notes": ["Through its 4 S, Li shares an edge with 1 Ba, and corners with 2 Li (Li–S–Li 125°), 4 Ba and 4 B. Through its 9 S, Ba shares faces with 2 Ba, edges with 1 Li and 4 B, and corners with 4 Li and 5 B. Through its 3 S, B1 shares an edge with 1 Ba, and corners with 2 Li, 2 Ba and 2 B (B–S–B 115°). Through its 3 S, B2 shares edges with 2 Ba, and corners with 1 Li, 1 Ba and 2 B (B–S–B 113 to 115°). Through its 3 S, B3 shares an edge with 1 Ba, and corners with 1 Li, 2 Ba and 2 B (B–S–B 113 to 115°).", "The formation energy is relative to bcc Li, bcc Ba, α-rhombohedral B and orthorhombic S₈.", "The relaxed crystal is itself among the listed phases, one from the Materials Project, and the Materials Project or the COD lists a sample in its space group.", "No moments survive from a start with parallel spins.", "The band gap is indirect, from a point near k = (0, 0.67, 0) to a point near k = (0.55, 0.31, −0.27). The least direct gap lies at a point near k = (0.46, 0.37, −0.27). Here k is in the reciprocal axes of the conventional cell."]}, "run_times": {"relaxation_and_ground_state": ["The learned potential PET-MAD, first guess at the structure, which DFT may not use (22 atoms): 12 s on 4 vCPUs (AMD EPYC).", "r²SCAN single point, 2 runs (22 atoms): 8 s (24 k-points, spin-polarised) and 16 s (96 k-points) on 16 vCPUs (AMD EPYC).", "r²SCAN relaxation (22 atoms, 24 k-points, 7 steps): 14 s on 16 vCPUs (AMD EPYC).", "r²SCAN single point with band energies, 3 runs (22 atoms, 24 k-points): from 10 s (bands at 15 k-points) to 23 s (bands at 66 k-points) on 16 vCPUs (AMD EPYC), summing to 45 s.", "Together these used 23 vCPU-minutes."]}}